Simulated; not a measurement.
{"formula": "C14H20N2O3S", "space_group": "P-1", "property": "effective masses", "method": {"name": "r²SCAN+rVV10 without spin–orbit coupling or phonons, as the bare bands' conductivity masses, averaged over each edge's carriers at 300 K", "program": "The DFT code and BoltzTraP2 26.3.1"}, "notes": ["A carrier's mass is the harmonic mean over directions.", "The distance to the next band is the least at one k-point, among the states within 0.1 eV of the edge.", "A density-of-states mass gives the effective density of states at 300 K, and can lie under the conductivity mass where a band isn't parabolic.", "Values are capped at 50 mₑ. A heavier mass is only rough, and the interpolation's noise can make it far too light.", "Coordinates of k are in the reciprocal axes of the conventional cell.", "The remaining notes are on the crystal's structure and ground state.", "In a crystal of molecules, the gap in r²SCAN+rVV10 was typically 35 to 45% narrower than by G₀W₀ in our tests."], "values": {"electron_mass_mₑ": 29, "electron_masses_by_direction_mₑ": {"at 10° from [110]": 18, "at 12° from [1−1−1]": 33, "at 18° from [101]": "over 50"}, "electron_density_of_states_mass_mₑ": 14, "effective_density_of_conduction_states_at_300_K_per_cm3": 1.3e+21, "conduction_bottom_at": "near k = (0.33, −0.11, 0.11)", "distance_to_the_next_conduction_band_eV": 0.0, "hole_mass_mₑ": 29, "hole_masses_by_direction_mₑ": {"at 13° from c": 11, "at 13° from the normal to the bc plane": "over 50", "normal to the ac plane": "over 50"}, "hole_density_of_states_mass_mₑ": 12, "effective_density_of_valence_states_at_300_K_per_cm3": 1.1e+21, "valence_top_at": "zone-boundary point k = (0, 0.5, 0)", "distance_to_the_next_valence_band_eV": 0.07}, "structure": {"cell": {"a": 6.533, "b": 10.461, "c": 10.923, "alpha": 101.83, "beta": 101.16, "gamma": 92.02}, "sites": [["C", "2i", 0.0023, 0.3446, 0.4244], ["C", "2i", 0.0259, 0.1067, 0.4081], ["C", "2i", 0.0352, 0.2169, 0.3344], ["C", "2i", 0.0985, 0.7562, 0.198], ["C", "2i", 0.1365, 0.8119, 0.7864], ["C", "2i", 0.1158, 0.8581, 0.1359], ["C", "2i", 0.238, 0.7546, 0.3115], ["C", "2i", 0.2525, 0.2323, 0.304], ["C", "2i", 0.2715, 0.9607, 0.1875], ["C", "2i", 0.289, 0.1802, 0.1678], ["C", "2i", 0.397, 0.8543, 0.361], ["C", "2i", 0.4156, 0.9565, 0.2993], ["C", "2i", 0.44, 0.2204, 0.9879], ["C", "2i", 0.4438, 0.5024, 0.7682], ["H", "2i", -0.0216, 0.6766, 0.1566], ["H", "2i", 0.0129, 0.4286, 0.3811], ["H", "2i", 0.0093, 0.8611, 0.0474], ["H", "2i", 0.0256, 0.0096, 0.3485], ["H", "2i", 0.1183, 0.8877, 0.5551], ["H", "2i", 0.1306, 0.7369, 0.8422], ["H", "2i", 0.127, 0.9075, 0.8473], ["H", "2i", 0.1528, 0.6648, 0.5536], ["H", "2i", 0.1188, 0.3612, 0.5135], ["H", "2i", 0.156, 0.1205, 0.4902], ["H", "2i", 0.2251, 0.6747, 0.3594], ["H", "2i", 0.2883, 0.8124, 0.7585], ["H", "2i", 0.32, 0.1826, 0.9022], ["H", "2i", 0.3226, 0.5257, 0.8233], ["H", "2i", 0.4187, 0.5422, 0.6823], ["H", "2i", 0.4557, 0.3968, 0.7451], ["H", "2i", 0.4642, 0.8585, 0.9916], ["H", "2i", 0.4589, 0.9667, 0.6632], ["H", "2i", 0.507, 0.8516, 0.4483], ["H", "2i", 0.4641, 0.6995, 0.0276], ["O", "2i", 0.1562, 0.4407, 0.2133], ["O", "2i", 0.2781, 0.4737, 0.0195], ["O", "2i", 0.4072, 0.2769, 0.3852], ["N", "2i", 0.2908, 0.0584, 0.1194], ["N", "2i", 0.3449, 0.2683, 0.0985], ["S", "2i", 0.3128, 0.4282, 0.1364]], "relaxed_in": "r²SCAN+rVV10", "starting_structure": "a measured one from the Crystallography Open Database"}, "ground_state": {"method": "r²SCAN+rVV10", "program": "dft", "energy_above_hull_meV_per_atom": 197, "magnetic_order": "none"}, "notes_on_the_results": {"notes": ["Electrons, whose edge lies at a point near k = (0.33, −0.11, 0.11): 18.0 mₑ at 10° from [110], 33.3 at 12° from [1−1−1] and 60 at 18° from [101], with a harmonic mean of 29.3. Their density-of-states mass, with all bands and valleys, is 14.0 mₑ. At the edge's own wavevector, the next band lies 0.06 eV higher. Among the states within 0.1 eV of the edge, that vertical distance falls to zero.", "Holes, whose edge lies at the zone-boundary point k = (0, 0.5, 0): 11.4 mₑ at 13° from c, 76 at 13° from the normal to the bc plane and 720 normal to the ac plane, with a harmonic mean of 29.3. Their density-of-states mass, with all bands and valleys, is 12.1 mₑ. At the edge's own wavevector, the next band lies 0.15 eV lower. Among the states within 0.1 eV of the edge, that vertical distance falls to about 0.07 eV.", "The remaining notes are on the crystal's structure and ground state.", "Its volume ends 8% smaller than in the measured structure from which it began. The calculation leaves out thermal and zero-point expansion."], "on_the_method": {"known_error": "We have no test on crystals of molecules or on bands as narrow as its electrons' and holes', whose masses depend strongly on the functional, and whose real carriers often hop as small polarons."}}, "run_times": {"this_property": ["r²SCAN+rVV10 single point with band energies, 5 runs (80 atoms, 16 k-points): from 11 s (bands at 1 k-point) to 3.0 min (bands at 320 k-points) on 16 vCPUs, summing to 5.8 min.", "BoltzTraP2, band interpolation and Boltzmann transport (80 atoms, 4 bands, 131 irreducible k-points): 3 s on 4 vCPUs (Intel Xeon).", "Together these used 92 vCPU-minutes."]}}